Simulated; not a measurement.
{"formula": "Sc2PdAu", "space_group": "P4/mmm", "property": "orbital make-up of the electronic states", "method": {"name": "r²SCAN, with Löwdin's projections of the states", "program": "our DFT code", "known_error": "In our tests on 61 crystals, our DFT code and VASP agreed within 0.05 eV on a centre and 1 point on a share nine times in ten, but another choice of orbitals often changes a share by 10 to 60% of itself, and typically moves a centre by 0.1 eV, or by 0.3 for an early metal's d and 0.7 for a metal's p."}, "notes": ["Our DFT code projects the states on free atoms' orbitals, made orthogonal by Löwdin's method, and our own script averages over energy, so counts and shares are approximate.", "A shell's centre is the mean energy of the middle 80% of its filled states, over all its element's atoms, and its marks are the means around their 10% and 90% points. Its count includes its share of the bonds, so a formally empty shell has one too.", "Energies are from the Fermi level, and states are counted down to −12 eV, or −17 for Sc 3d. A shell may have gaps between its marks, so its centre is a mean and needn't be a level. Weight in a distant band can pull a mark far out, and the centre too.", "Densities of states are of both spins, and are converged to about 5%, except beside narrow peaks and in dips. Those at the Fermi level are averaged over about 0.1 eV, so beside a steep edge they take in its tail.", "The rest of the states lies in shells that aren't named, such as most elements' outer s, or in no orbital, as between the atoms. Most metals' empty p shells aren't projected on, so their neighbours' counts and shares take in part of that weight.", "The d shell of Sc is wide enough to take in part of the neighbours' states, so its weight in the filled states and at the Fermi level can be too high.", "These states are calculated without spin–orbit coupling, which would split Au 5d."], "values": {"filled_shells": {"Sc 3d": {"electrons_per_atom": 1.8, "centre_eV": -2.4, "lower_mark_eV": -5.4, "upper_mark_eV": -0.2}, "Pd 4d": {"electrons_per_atom": 9.3, "centre_eV": -3.64, "lower_mark_eV": -4.5, "upper_mark_eV": -2.6}, "Au 5d": {"electrons_per_atom": 9.6, "centre_eV": -5.24, "lower_mark_eV": -5.9, "upper_mark_eV": -4.0}}, "states_at_the_fermi_level_per_eV_per_atom": 0.65, "mean_states_per_eV_per_atom_in_ranges_from_the_fermi_level": {"−1.5 to 0 eV": 0.51, "−0.3 to 0 eV": 0.67, "0 to 0.3 eV": 0.67, "0 to 1.5 eV": 1.13}, "shares_at_the_fermi_level_percent": {"Sc 3d": 57, "Pd 4d": 8, "Au 5d": 4, "the rest": 31}, "states_at_the_fermi_level_per_eV_per_atom_of_its_element": {"Sc 3d": 0.75, "Pd 4d": 0.21, "Au 5d": 0.1}}, "structure": {"cell": {"a": 3.338, "c": 6.688}, "sites": [["Sc", "2g", 0, 0, 0.2428], ["Pd", "1c", 0.5, 0.5, 0], ["Au", "1d", 0.5, 0.5, 0.5]], "relaxed_in": "r²SCAN", "starting_structure": "a calculated one from the Alexandria database"}, "ground_state": {"method": "r²SCAN", "program": "our DFT code", "energy_above_hull_meV_per_atom": 8, "magnetic_order": "none"}, "notes_on_the_results": {"notes": ["Within 1.5 eV of the Fermi level the density of states, per eV and atom and averaged over about 0.1 eV, is highest (1.77) at +0.90 eV. Within 1.5 eV of the Fermi level it is lowest (0.20) at the lower end of that range."]}, "run_times": {"this_property": ["Our DFT code, r²SCAN single point with density of states (4 atoms, 726 k-points, 4,000-point k-mesh for the density of states): 27 s on 4 vCPUs (AMD EPYC)."]}}